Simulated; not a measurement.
{"formula": "TlMgCrF6", "space_group": "Ima2", "property": "refractive index and optical absorption", "method": {"name": "r²SCAN+U by independent particles, moved to HSE06's gap, without excitons, local fields, phonons or spin–orbit coupling", "program": "dft", "known_error": "We have no test on magnets, and in our tests on 54 other crystals with direct gaps over 1.2 eV, it missed the refractive index measured below the gap by 3% on average."}, "notes": ["In a magnet one shift for all transitions is crude, and those within an ion's own shell, which colour many such crystals, are missing. If p, d or f levels of Tl form a band edge, spin–orbit coupling mixes them, which can brighten a weak or forbidden transition, though not one that parity forbids, and can shrink the spread between polarisations.", "The onsets share the error of HSE06's gap. In our tests on 44 magnetic insulators of 3d metals, HSE06 missed the measured gap, mostly an edge of absorption, by 0.7 eV on average, and was usually too wide.", "The remaining notes are on the crystal's structure and ground state.", "In our tests on five chlorides and bromides, the gap in r²SCAN with a U was up to 1.5 eV too narrow. We have tested no fluoride, whose gap may be several eV too narrow.", "r²SCAN+U can choose the wrong magnetic order, or give one to a crystal that really has none."], "caution": "The crystal's structure or ground state is in some doubt; see the notes after the results.", "values": {"refractive_index_at_long_wavelengths": 1.56, "electronic_permittivity": 2.44, "refractive_index_at_589_nm": 1.58, "refractive_index_at_589_nm_by_polarisation": {"along a": 1.58, "along b": 1.57, "along c": 1.58}, "birefringence_at_long_wavelengths": 0.008, "birefringence_at_589_nm": 0.009, "abbe_number": 52, "onset_of_direct_absorption_at_1_per_μm_eV": 6.08, "onset_above_band_gap_eV": 0.64, "onset_of_direct_absorption_at_10_per_μm_eV": 7.35, "direct_absorption_at_589_nm_per_μm": 0, "efficiency_of_an_ideal_solar_cell_0.5_μm_thick_by_direct_absorption_percent": 0.0}, "structure": {"cell": {"a": 7.252, "b": 10.238, "c": 7.271}, "sites": [["Tl", "4b", 0.25, 0.1605, 0], ["Mg", "4a", 0, 0, 0.4061], ["Cr", "4b", 0.25, 0.7498, 0.1515], ["F", "4b", 0.25, 0.0732, 0.3909], ["F", "4b", 0.25, 0.6865, 0.4015], ["F", "8c", 0.0592, 0.6305, 0.095], ["F", "8c", 0.0634, 0.6253, 0.7055]], "relaxed_in": "r²SCAN+U (U = 1 eV on Cr)", "starting_structure": "a calculated one from the Alexandria database"}, "ground_state": {"method": "r²SCAN+U", "program": "dft", "energy_above_hull_meV_per_atom": 0, "magnetic_order": "antiferromagnetic", "kind_of_order_is_decided_in_this_method": false}, "notes_on_the_results": {"notes": ["Every transition is moved up by 1.69 eV, which makes the least direct gap 5.45 eV, as in HSE06. The band gap in HSE06 is 5.43 eV, and without phonons nothing is absorbed between the two.", "The transition across r²SCAN+U's least direct gap, at Γ, is forbidden or nearly so: its Kane energy 2|p|²/m is under 0.01 eV. The first transition at that point whose mean Kane energy is 1 eV or more lies 2.47 eV higher.", "Direct absorption that is under 1 per μm, but can still matter in a thick piece, begins at the least direct gap of 5.45 eV.", "Some polarisation reaches 1 per μm at 5.74 eV, and each has done so by 6.08 eV. But they don't all reach it at once until 6.32 eV. By axis, it is first reached at 6.07 eV along a, 6.08 eV along b and 5.74 eV along c.", "Up to 12 eV, the mean ε₂, smoothed by 0.1 eV, has peaks of 3.4 at 9.1 eV and 3.8 at 10.3 eV.", "The remaining notes are on the crystal's structure and ground state.", "The crystal's relaxation began in space group Imma with 18 atoms in the primitive cell, and didn't keep that symmetry.", "The magnetic order is undecided, since the lowest states are too close to rank with confidence.", "The gap depends on the order: in r²SCAN+U and on the same k-points, another state, with a net moment of 3.0 μB per formula unit, has a gap that is 0.45 eV narrower."]}, "run_times": {"this_property": ["HSE06 single point with band energies (18 atoms, 3×3×3 k-mesh, bands at 5 k-points, spin-polarised): 75 s on 16 vCPUs (Intel Xeon).", "r²SCAN+U single point with independent-particle optics (18 atoms, 5×5×5 k-mesh, 146 bands, k·p interpolation between the k-points, spin-polarised): 2.0 min on 16 vCPUs (Intel Xeon).", "r²SCAN+U single point with independent-particle optics (18 atoms, 5×5×5 k-mesh, 1 k-point for the optics, 43 empty bands, spin-polarised): 54 s on 16 vCPUs (Intel Xeon).", "Together these used 67 vCPU-minutes."]}}